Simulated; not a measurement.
{"formula": "Ge3N4", "space_group": "Fd-3m", "property": "point defect", "of": {"defect": "P on N's site"}, "method": {"name": "HSE06 supercell at one k-point, with the atoms held where r²SCAN left them after a search in PBEsol, and corrected for its size", "program": "VASP 6.6.1, with our DFT code for the band gap and the permittivities, and pydefect 0.10.1 for the correction", "known_error": "This sort of defect wasn't checked systematically, but donors' levels deeper than 0.1 eV were 0.3 eV from measured ones on average, and anion vacancies' 0.5 eV."}, "notes": ["No charge more positive than +4 was calculated, though it may reach one, so a level may be missing. An electron that might trap itself beside it wasn't sought. Only the nearest neighbours are listed, so longer bonds may be left out.", "The remaining notes are on the crystal's structure and ground state.", "The gap in r²SCAN is typically 20 to 30% too narrow, by our tests."], "caution": "Some of these results are doubtful; see the notes after them.", "structure": {"origin_choice": 2, "cell": {"a": 8.215}, "sites": [["Ge", "8a", 0.125, 0.125, 0.125], ["Ge", "16d", 0.5, 0.5, 0.5], ["N", "32e", 0.2581, 0.2581, 0.2581]], "relaxed_in": "r²SCAN", "starting_structure": "a calculated one from the Materials Project"}, "values": {"host_band_gap_eV": 3.44, "stable_charges": [4, 0], "further_charges_may_be_stable": true, "transition_levels": [{"charges": "+4/0", "above_valence_band_eV": 1.22, "below_conduction_band_eV": 2.22}]}, "ground_state": {"method": "r²SCAN", "program": "our DFT code", "energy_above_hull_meV_per_atom": 108, "magnetic_order": "none"}, "notes_on_the_results": {"notes": ["Charges from +4 to −2 were calculated, in a supercell of 84 atoms whose images lie 10.1 Å apart. There, at one mean-value k-point, away from Γ, VASP relaxed 22 defect structures with PBEsol, and then, with r²SCAN, the best at each charge that the defect held. A relaxation stops, often at its first step in the second functional, once it is predicted to gain under 4 meV more in the first or 8 meV in the second, and that gain is counted. One that runs out of steps may have up to 50 meV left. The size correction (after Kumagai and Oba) uses a static permittivity of 14.8.", "VASP then ran HSE06 on eight of the defect's structures and on the perfect cell, with the atoms held. Those are the states that were stable in r²SCAN or might become so, and the hybrid hasn't tested any other charge. The valence-band top is the perfect cell's highest level, moved by r²SCAN's step from its k-point to the true top, and the gap of 3.4 eV is HSE06's by our DFT code.", "As the Fermi level rises through the gap, the defect's charge goes from +4 to 0. (+4/0) lies 1.22 eV above the valence-band top and 2.22 eV below the conduction-band bottom. It takes more than one electron at once (negative U), and there the charge +3 lies 0.34 eV higher, +2 lies 0.73 eV higher and +1 lies 0.18 eV higher. No negative state was found to be stable in the gap (though the crossing (0/−2) lies only 0.01 eV inside the conduction band).", "Counting from the valence-band top, the study from r²SCAN's energies, in the same gap, has (+4/+1) at 1.19 eV; (+1/0) at 1.19 eV; (0/−2) at 3.42 eV.", "At a charge of 0, it has 4 Ge at 2.13 to 2.19 Å, where N had 4 Ge at 1.89 to 1.99 Å. At a charge of +4, it has 2 N at 1.74 Å, where N had 4 Ge at 1.89 to 1.99 Å (of which 4 Ge are now 2.22 to 3.31 Å away), and lies 1.1 Å off the site.", "HSE06 often makes so wide a gap too narrow, by a few tenths of an eV or, in the widest, by over 2 eV, so levels may lie further from one edge or both than is given, and one just inside the true gap may be missed.", "The remaining notes are on the crystal's structure and ground state.", "The crystal lies 108 meV per atom above another structure of this formula, one from the Materials Project in space group P31c."]}, "run_times": {"this_property": ["Our DFT code, r²SCAN single point (14 atoms, 4×4×4 k-mesh): 5 s on 4 vCPUs (AMD EPYC).", "Our DFT code, HSE06 single point with band energies (14 atoms, 4×4×4 k-mesh, bands at 1 k-point): 16 s on 16 vCPUs (AMD EPYC).", "Our DFT code, r²SCAN single point with band energies (14 atoms, 5×5×5 k-mesh, bands at 4 k-points): 6 s on 4 vCPUs (AMD EPYC).", "Our DFT code, r²SCAN DFPT Γ-point phonons, permittivity and Born charges with their ground state (14 atoms, 5×5×5 k-mesh, further k-points of its own for the field's response): 42 s on 4 vCPUs (AMD EPYC 9R45).", "pydefect, finite-size charge corrections, 39 runs: 2 to 3 s each on 4 vCPUs, summing to 90 s.", "Its runs, timed or not, include those on the perfect crystal, and the semilocal search for the defect's structures."]}}